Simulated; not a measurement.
{"material": "amorphous La₀.₉Nb₀.₁O₁.₆ on GaN", "family": "amorphous insulators on GaN and silicon carbide", "design": {"channel": "GaN", "host": "La", "guest": "Nb", "share": 0.1, "nitrogen": 0}, "what": "one cell of amorphous La₀.₉Nb₀.₁O₁.₆", "formula": "La32Nb4O58", "method": "Quenched from the melt with the learned potential PET-MAD, which also gave the vibrations, and relaxed with its cell in r²SCAN (our DFT code). The gap with vibrations is from one snapshot, so its difference from the gap at rest is noisy. A gap is at Γ. It passes over one filled level for every 20 anions, and up to as many empty ones that are spread over fewer than ten atoms. The optical permittivity is from r²SCAN in VASP.", "check_against_measurements": {"summary": "Barriers for holes were compared with 18 photoemission values from three groups, mostly of simple oxides on GaN. A change of insulator within one group's values was 0.63 eV off, against 1.03 eV for predicting no change, but among the metal oxides alone it was hardly better than predicting no change. Barriers for electrons failed the same check (1.6 eV off, no better than no change), and oxynitrides, the interface's own dipole and the other properties are unchecked.", "properties": {"barrier for holes": {"bar": "missed, with an error in a change of 0.63 eV, where 0.5 was allowed and predicting no change gives 1.03", "least_change_taken_as_resolved": "0.65 eV"}}, "failed": {"barrier for electrons": "an error in a change of 1.63 eV, against a bar of 0.50 and 1.60 for predicting no change"}}, "known_limit": "Against 12 measured cases on GaN and SiC, ten of this method's conduction edges were within about 0.8 eV, as often high as low. MgO's was about 3 eV too low, and that of an oxide of Al and Ti 1.5 eV too high. So a change in the barrier for electrons between insulators was no better than predicting none.", "caveats": ["By our own rule, a cell is partly crystallised if its cations' strongest Bragg peak is over half a perfect crystal's. Glassy ones have 0.15 to 0.4 of it, and some lie between.", "The hybrid's gaps of these glasses can miss those of real films by about 2 eV either way. Silica's is 9.9 eV against a measured 8.9 (Afanas'ev and Stesmans, 2000), and MgO's barriers on GaN are 2.3 eV for holes and 0.1 for electrons, against a measured 1.2 and 2.8 (Supardan and colleagues, 2019)."], "quench_ps": 14.1, "partly_crystallised": true, "density_g_cm3": 5.466, "optical_permittivity_zz": 3.817, "gap_ev": {"r2scan": 3.33, "hse06": 4.222, "dielectric_dependent_pbe0": 5.065, "dielectric_dependent_pbe0_with_vibrations": 4.661}, "cations": {"La": {"anions_around": 6.375, "median_bond_angstrom": 2.483}, "Nb": {"anions_around": 5.0, "median_bond_angstrom": 1.933}}, "largest_force_left_ev_angstrom": 0.05, "structure_from_learned_potential": {"lattice_angstrom": [[11.978, 0.0, 0.0], [0.0, 11.978, 0.0], [0.0, 0.0, 11.978]], "sites_fractional": [["O", 0.8816, 0.9155, 0.0134], ["O", 0.1981, 0.111, 0.5168], ["Nb", 0.8742, 0.7237, 0.512], ["La", 0.1622, 0.4305, 0.8139], ["O", 0.4781, 0.2051, 0.9722], ["La", 0.8704, 0.5422, 0.2255], ["La", 0.075, 0.1456, 0.8855], ["La", 0.5493, 0.7295, 0.3643], ["O", 0.1999, 0.3058, 0.9632], ["O", 0.0435, 0.7069, 0.5295], ["O", 0.7081, 0.083, 0.6591], ["O", 0.0822, 0.5006, 0.6444], ["La", 0.5906, 0.1844, 0.5389], ["La", 0.593, 0.1595, 0.1898], ["La", 0.3918, 0.3424, 0.345], ["O", 0.0067, 0.0347, 0.7165], ["O", 0.504, 0.3245, 0.1876], ["O", 0.9546, 0.5236, 0.8435], ["O", 0.5664, 0.6053, 0.7892], ["La", 0.376, 0.3586, 0.0275], ["La", 0.8587, 0.9222, 0.8216], ["O", 0.0801, 0.9868, 0.14], ["O", 0.5459, 0.6202, 0.5401], ["Nb", 0.161, 0.2521, 0.5626], ["O", 0.9068, 0.8363, 0.635], ["O", 0.9038, 0.0733, 0.4915], ["O", 0.1662, 0.6425, 0.3299], ["La", 0.8735, 0.1667, 0.6708], ["O", 0.9266, 0.7167, 0.1581], ["O", 0.5197, 0.3641, 0.5035], ["La", 0.8635, 0.2667, 0.3817], ["O", 0.4598, 0.1441, 0.3687], ["O", 0.4329, 0.5497, 0.0562], ["O", 0.7359, 0.4114, 0.7976], ["O", 0.9836, 0.3026, 0.7933], ["La", 0.0744, 0.7943, 0.255], ["La", 0.8684, 0.3655, 0.9576], ["O", 0.6582, 0.9813, 0.9848], ["O", 0.9187, 0.8445, 0.4045], ["O", 0.5341, 0.7805, 0.0098], ["O", 0.7613, 0.328, 0.5426], ["La", 0.5765, 0.77, 0.6457], ["Nb", 0.1216, 0.0724, 0.2572], ["O", 0.6852, 0.6641, 0.2372], ["O", 0.0088, 0.2861, 0.5443], ["La", 0.7564, 0.9669, 0.4173], ["La", 0.7556, 0.6119, 0.8503], ["La", 0.602, 0.5006, 0.1498], ["O", 0.8381, 0.625, 0.6491], ["O", 0.7622, 0.536, 0.0322], ["La", 0.0395, 0.9517, 0.5432], ["La", 0.3942, 0.6479, 0.8912], ["La", 0.0358, 0.6505, 0.9978], ["O", 0.7227, 0.7722, 0.4869], ["La", 0.5241, 0.4343, 0.7091], ["O", 0.5275, 0.9064, 0.4855], ["La", 0.8652, 0.0816, 0.0922], ["La", 0.0886, 0.5223, 0.4482], ["O", 0.49, 0.54, 0.3122], ["O", 0.2367, 0.1709, 0.2331], ["La", 0.3166, 0.6261, 0.209], ["O", 0.2157, 0.2608, 0.7071], ["La", 0.6455, 0.1606, 0.8716], ["La", 0.7487, 0.8103, 0.1103], ["O", 0.9955, 0.4752, 0.0789], ["La", 0.6592, 0.4853, 0.4508], ["La", 0.0393, 0.6805, 0.7234], ["La", 0.8923, 0.4337, 0.6682], ["O", 0.527, 0.2431, 0.7194], ["O", 0.919, 0.7433, 0.8651], ["O", 0.7246, 0.2228, 0.0662], ["O", 0.6839, 0.8181, 0.8144], ["La", 0.3649, 0.1432, 0.817], ["O", 0.7031, 0.154, 0.3604], ["O", 0.2257, 0.047, 0.8671], ["La", 0.3723, 0.9771, 0.4014], ["O", 0.3726, 0.4503, 0.8314], ["O", 0.2293, 0.358, 0.4724], ["O", 0.1794, 0.7169, 0.1091], ["O", 0.9935, 0.4075, 0.3128], ["La", 0.1031, 0.3372, 0.1601], ["O", 0.9945, 0.1599, 0.2715], ["O", 0.3906, 0.812, 0.3025], ["O", 0.5126, 0.0182, 0.8242], ["O", 0.7347, 0.4125, 0.2894], ["O", 0.8457, 0.1189, 0.876], ["O", 0.2756, 0.4261, 0.2014], ["O", 0.1562, 0.9568, 0.3603], ["Nb", 0.563, 0.884, 0.8965], ["O", 0.4541, 0.8087, 0.7939], ["O", 0.9847, 0.2289, 0.0448], ["O", 0.7393, 0.9597, 0.2246], ["O", 0.1861, 0.627, 0.8527], ["O", 0.8784, 0.5836, 0.4301]]}, "structure_after_r2scan": {"lattice_angstrom": [[11.971, -0.021, -0.21], [-0.021, 12.106, 0.293], [-0.21, 0.293, 12.052]], "sites_fractional": [["O", 0.9094, 0.9277, 0.0199], ["O", 0.1493, 0.1286, 0.4833], ["Nb", 0.8779, 0.7286, 0.5094], ["La", 0.1639, 0.4221, 0.8084], ["O", 0.4886, 0.2093, 0.9921], ["La", 0.8683, 0.5447, 0.2239], ["La", 0.075, 0.1375, 0.8934], ["La", 0.5629, 0.7276, 0.3496], ["O", 0.2221, 0.2768, 0.9398], ["O", 0.0455, 0.7122, 0.5365], ["O", 0.702, 0.083, 0.6849], ["O", 0.0799, 0.5035, 0.6469], ["La", 0.5864, 0.1793, 0.5473], ["La", 0.5979, 0.1733, 0.1834], ["La", 0.3819, 0.324, 0.3447], ["O", 0.9986, 0.0339, 0.724], ["O", 0.5012, 0.3311, 0.1935], ["O", 0.9497, 0.5228, 0.8416], ["O", 0.5636, 0.5987, 0.7828], ["La", 0.3742, 0.3586, 0.0308], ["La", 0.8533, 0.9228, 0.8287], ["O", 0.0817, 0.0021, 0.1816], ["O", 0.5537, 0.611, 0.5313], ["Nb", 0.1457, 0.2628, 0.5509], ["O", 0.9047, 0.8336, 0.6373], ["O", 0.8905, 0.0773, 0.5009], ["O", 0.1731, 0.6469, 0.3312], ["La", 0.8695, 0.1685, 0.6784], ["O", 0.9343, 0.7167, 0.1574], ["O", 0.5077, 0.3543, 0.5025], ["La", 0.8563, 0.2691, 0.3878], ["O", 0.4549, 0.1422, 0.3839], ["O", 0.4252, 0.5519, 0.0492], ["O", 0.7324, 0.4101, 0.7925], ["O", 0.9882, 0.3049, 0.7959], ["La", 0.0819, 0.8056, 0.252], ["La", 0.8712, 0.3622, 0.9569], ["O", 0.6887, 0.9551, 0.9496], ["O", 0.9224, 0.8553, 0.4064], ["O", 0.5421, 0.7724, 0.9937], ["O", 0.7502, 0.3205, 0.5457], ["La", 0.5842, 0.7598, 0.6316], ["Nb", 0.1237, 0.082, 0.3021], ["O", 0.69, 0.6696, 0.2201], ["O", 0.9951, 0.302, 0.5498], ["La", 0.7555, 0.9703, 0.4075], ["La", 0.7546, 0.6115, 0.8485], ["La", 0.5992, 0.5103, 0.1435], ["O", 0.8373, 0.6256, 0.6452], ["O", 0.7592, 0.5287, 0.0291], ["La", 0.0319, 0.9546, 0.5535], ["La", 0.3944, 0.6409, 0.8764], ["La", 0.0412, 0.6481, 0.0032], ["O", 0.726, 0.7751, 0.4763], ["La", 0.5291, 0.4267, 0.7118], ["O", 0.5333, 0.8987, 0.4754], ["La", 0.8834, 0.0849, 0.1033], ["La", 0.0853, 0.5357, 0.4518], ["O", 0.4949, 0.5495, 0.3032], ["O", 0.2365, 0.1749, 0.2584], ["La", 0.3151, 0.624, 0.2068], ["O", 0.2146, 0.2566, 0.6899], ["La", 0.6471, 0.1478, 0.877], ["La", 0.7631, 0.8183, 0.0997], ["O", 0.9954, 0.4755, 0.0838], ["La", 0.6443, 0.4731, 0.4453], ["La", 0.0321, 0.6779, 0.7293], ["La", 0.8864, 0.4364, 0.6682], ["O", 0.5226, 0.2354, 0.7258], ["O", 0.912, 0.7417, 0.8763], ["O", 0.7361, 0.2194, 0.0681], ["O", 0.6847, 0.8112, 0.7932], ["La", 0.3588, 0.1541, 0.8337], ["O", 0.6988, 0.1543, 0.3591], ["O", 0.223, 0.0437, 0.8606], ["La", 0.382, 0.9635, 0.3823], ["O", 0.3753, 0.4462, 0.8282], ["O", 0.2166, 0.3664, 0.4599], ["O", 0.1786, 0.7267, 0.1108], ["O", 0.9889, 0.4131, 0.3197], ["La", 0.0951, 0.3386, 0.1824], ["O", 0.993, 0.1698, 0.2877], ["O", 0.403, 0.8083, 0.2846], ["O", 0.4953, 0.0137, 0.8558], ["O", 0.7311, 0.4153, 0.2883], ["O", 0.8491, 0.1306, 0.8808], ["O", 0.2715, 0.4231, 0.193], ["O", 0.1709, 0.9458, 0.3841], ["Nb", 0.5624, 0.8732, 0.8773], ["O", 0.458, 0.8069, 0.7706], ["O", 0.9969, 0.2359, 0.0501], ["O", 0.7428, 0.9642, 0.2136], ["O", 0.1869, 0.6161, 0.8563], ["O", 0.8843, 0.5959, 0.4264]]}, "run_times": ["r²SCAN and HSE06 on the channel's crystal in our DFT code (4 atoms): 11 s on 16 vCPUs (Intel Xeon).", "melt, quench and vibrations of the glass with PET-MAD, 6 runs (94 atoms): 1,575 to 2,378 s each on 4 vCPUs (AMD EPYC).", "r²SCAN relaxation of the glass in our DFT code, 6 runs (94 atoms): 323 to 930 s each on 16 vCPUs (Intel Xeon).", "levels of the glass in our DFT code, once with HSE06 and twice with dielectric-dependent PBE0, 6 runs (94 atoms): 277 to 584 s each on 16 vCPUs (AMD EPYC, Intel Xeon).", "melt and quench of the insulator on the channel with PET-MAD, 10 runs (276 atoms): 1,076 to 1,831 s each on 16 vCPUs (AMD EPYC).", "r²SCAN relaxation of the stack in our DFT code, 10 runs (366 atoms): 473 to 1,380 s each on 16 vCPUs (AMD EPYC, Intel Xeon)."]}